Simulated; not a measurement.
{"formula": "NiP3", "space_group": "Im-3", "property": "Bader charges", "method": {"name": "r²SCAN, with Bader's analysis of the density", "program": "our DFT code", "known_error": "In our tests on over 100 crystals, our DFT code's and VASP's mean charges of an element differed by 0.01 e in the median, and by about 0.3 e at most, in perchlorates, where our DFT code's match a calculation with all the electrons."}, "notes": ["A Bader charge is not an oxidation state: in a salt it's usually smaller, and in an alloy it also counts how the atoms share the space.", "Our own script averages the atoms' charges, and gives any maximum of the density on a bond between two like atoms of a non-metal or metalloid to those atoms.", "Electrons between the atoms, as in an electride, count as an atom's unless the density has a maximum there."], "structure": {"cell": {"a": 7.795}, "sites": [["Ni", "8c", 0.25, 0.25, 0.25], ["P", "24g", 0, 0.1425, 0.3558]], "relaxed_in": "r²SCAN", "starting_structure": "a measured one from the Crystallography Open Database"}, "values": {"mean_charges_e": {"Ni": 0.21, "P": -0.07}, "mean_basin_volumes_Å3": {"Ni": 10.8, "P": 16.1}}, "ground_state": {"method": "r²SCAN", "program": "our DFT code", "energy_above_hull_meV_per_atom": 0, "magnetic_order": "none"}, "run_times": {"this_property": ["Our DFT code, r²SCAN single point with Bader charges (16 atoms, 8×8×8 k-mesh): 23 s on 4 vCPUs (AMD EPYC)."]}}